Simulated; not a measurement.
{"material": "Si/Si₀.₈₇₅Ge₀.₁₂₅ on Ge(001)", "family": "junctions of silicon, germanium and tin", "design": {"substrate": "Ge", "face": "001", "first": "Si", "second": "Si0.875Ge0.125"}, "junction": "Si/Si₀.₈₇₅Ge₀.₁₂₅ on Ge(001)", "substrate": "Ge", "face": "001", "method": "VASP. Each layer is strained to the substrate's lattice and relaxed in r²SCAN+rVV10. Its band edges are HSE06's, plus the shift that spin–orbit coupling gives the valence edge in r²SCAN. A superlattice of the two, relaxed in r²SCAN, lines them up. An alloy's conduction edge is the centre of its lowest unfolded valley. Its valence edge comes from the centre of its cell's three top levels, split again by the standard three-band formula, with its parents' calculated splitting under this strain and the cell's own strength of spin–orbit coupling.", "check_against_measurements": {"summary": "Against 19 measured junctions on (001), the barrier for holes missed by 0.10 eV on average, which passed narrowly. Most were measured by only one laboratory each, 17 have pure silicon as one side, and only three differ in tin, by up to 10%. The four barriers for electrons all join silicon to alloys with at most 35% germanium, so those in germanium-rich or tin alloys are unchecked, as are junctions of germanium with its tin alloys, the (110) face and the gaps.", "properties": {"barrier for holes": {"bar": "met", "least_change_taken_as_resolved": "0.2 eV"}, "barrier for electrons": {"bar": "missed, with only four measured junctions against the six needed, though those were 0.05 eV off on average", "least_change_taken_as_resolved": "0.2 eV"}}}, "limits": "The atoms are at rest and the interfaces abrupt. Each layer is taken as coherent and uniform, whether or not it could be grown so. This method's gaps are mostly too small, by up to about 0.3 eV in cubic III–V compounds, 0.5 in cubic II–VI ones and 0.9 in ZnO, so it can close a narrow gap that is really open. Against the centre of the top levels in cells of 256 atoms, in r²SCAN without spin–orbit coupling, an alloy's valence edge was mostly within 0.04 eV, but up to 0.12 too low in alloys of very unlike anions, whose highest, partly localised level lay up to 0.18 above it. The small cell also mixes the valleys, so the conduction edge can lie 0.3 eV above the cell's lowest level, and is then uncertain by about 0.1.", "definition": "A barrier is the step in energy that a carrier meets in passing from the first layer into the second, as the mean of the superlattice's two interfaces. For electrons it is the second layer's conduction edge less the first's, and for holes the first layer's valence edge less the second's.", "barriers_eV": {"HSE06": {"electrons": 0.097, "holes": -0.069}, "HSE06 with spin–orbit coupling": {"electrons": 0.097, "holes": -0.072}}, "alignment_as_calculated": "of type II, with electrons in the first layer and holes in the second, whose edges lie 0.40 eV apart, though its smaller barrier is near enough to zero for the method's error to change the type", "first_layer": {"material": "Si", "cell": "four atoms", "unstrained_a_by_Vegards_law_A": 5.432, "mean_strain_in_plane_percent": 4.01, "strain_along_growth_axis_percent": -3.08, "mean_tensile_stress_in_plane_GPa": 6.6, "mean_bond_lengths_A": {"Si–Si": 2.392}, "band_gap_eV": {"HSE06": 0.469, "HSE06 with spin–orbit coupling": 0.469}, "HSE06_valleys_above_conduction_edge_eV": {"Δ": [0.65, 0.65, -0.0], "X": [0.78, 0.78, 0.22], "L": [1.11, 1.11, 1.11, 1.11], "Γ": [2.34]}, "r2SCAN_splitting_of_top_two_valence_bands_eV": 0.465, "structure_before_relaxing": {"cell_A": [[3.995, 0.0, 0.0], [0.0, 3.995, 0.0], [0.0, 0.0, 5.235]], "symbols": ["Si", "Si", "Si", "Si"], "positions_A": [[0.0, 0.0, 0.654], [1.998, 0.0, 1.963], [1.998, 1.998, 3.272], [0.0, 1.998, 4.58]]}, "structure_after_relaxing": {"cell_A": [[3.995, 0.0, 0.0], [0.0, 3.995, 0.0], [0.0, 0.0, 5.265]], "symbols": ["Si", "Si", "Si", "Si"], "positions_A": [[-0.0, 0.0, 0.658], [1.998, -0.0, 1.974], [1.998, 1.998, 3.29], [0.0, 1.998, 4.607]]}}, "second_layer": {"material": "Si0.875Ge0.125", "cell": "one special quasirandom structure of 32 atoms", "unstrained_a_by_Vegards_law_A": 5.459, "mean_strain_in_plane_percent": 3.5, "strain_along_growth_axis_percent": -2.81, "mean_tensile_stress_in_plane_GPa": 5.7, "mean_bond_lengths_A": {"Ge–Ge": 2.464, "Si–Ge": 2.423, "Si–Si": 2.389}, "band_gap_eV": {"HSE06": 0.497, "HSE06 with spin–orbit coupling": 0.494}, "HSE06_valleys_above_conduction_edge_eV": {"Δ": [0.57, 0.57, 0.0], "X": [0.66, 0.67, 0.18], "L": [0.97, 0.96, 0.97, 0.96], "Γ": [2.28]}, "splitting_of_top_two_valence_bands_from_its_parents_under_this_strain_eV": 0.419, "small_cells_own_highest_level_above_the_valence_edge_eV": -0.008, "structure_before_relaxing": {"cell_A": [[7.99, 0.0, 0.0], [0.0, 7.99, 0.0], [0.0, 0.0, 10.571]], "symbols": ["Si", "Si", "Si", "Si", "Si", "Si", "Si", "Si", "Si", "Si", "Si", "Si", "Si", "Si", "Si", "Si", "Si", "Si", "Si", "Ge", "Si", "Ge", "Si", "Ge", "Si", "Si", "Si", "Si", "Si", "Si", "Ge", "Si"], "positions_A": [[0.0, 0.0, 0.661], [1.998, 0.0, 1.982], [1.998, 1.998, 3.303], [0.0, 1.998, 4.625], [0.0, 0.0, 5.946], [1.998, 0.0, 7.267], [1.998, 1.998, 8.589], [0.0, 1.998, 9.91], [0.0, 3.995, 0.661], [1.998, 3.995, 1.982], [1.998, 5.993, 3.303], [0.0, 5.993, 4.625], [0.0, 3.995, 5.946], [1.998, 3.995, 7.267], [1.998, 5.993, 8.589], [0.0, 5.993, 9.91], [3.995, 0.0, 0.661], [5.993, 0.0, 1.982], [5.993, 1.998, 3.303], [3.995, 1.998, 4.625], [3.995, 0.0, 5.946], [5.993, 0.0, 7.267], [5.993, 1.998, 8.589], [3.995, 1.998, 9.91], [3.995, 3.995, 0.661], [5.993, 3.995, 1.982], [5.993, 5.993, 3.303], [3.995, 5.993, 4.625], [3.995, 3.995, 5.946], [5.993, 3.995, 7.267], [5.993, 5.993, 8.589], [3.995, 5.993, 9.91]]}, "structure_after_relaxing": {"cell_A": [[7.99, 0.0, 0.0], [0.0, 7.99, 0.0], [0.0, 0.0, 10.611]], "symbols": ["Si", "Si", "Si", "Si", "Si", "Si", "Si", "Si", "Si", "Si", "Si", "Si", "Si", "Si", "Si", "Si", "Si", "Si", "Si", "Ge", "Si", "Ge", "Si", "Ge", "Si", "Si", "Si", "Si", "Si", "Si", "Ge", "Si"], "positions_A": [[0.004, -0.0, 0.662], [1.99, -0.004, 1.994], [1.973, 2.001, 3.29], [0.008, 2.0, 4.63], [0.029, -0.001, 5.937], [1.99, -0.007, 7.295], [1.973, 1.998, 8.6], [0.004, 2.002, 9.951], [0.008, 3.996, 0.668], [1.99, 3.999, 1.995], [1.994, 5.989, 3.317], [0.004, 5.989, 4.638], [0.004, 3.995, 5.958], [1.99, 4.002, 7.296], [1.993, 5.992, 8.628], [0.029, 5.989, 9.974], [3.991, -0.021, 0.689], [6.0, -0.007, 1.989], [6.017, 1.997, 3.295], [3.988, 2.001, 4.632], [3.967, -0.021, 5.964], [6.001, 0.019, 7.274], [6.018, 2.023, 8.62], [3.991, 2.002, 9.952], [3.987, 4.017, 0.695], [6.0, 4.003, 1.99], [5.997, 5.993, 3.322], [3.991, 5.989, 4.64], [3.992, 4.016, 5.985], [6.0, 3.978, 7.276], [5.996, 5.966, 8.651], [3.966, 5.989, 9.976]]}}, "superlattice_before_relaxing": {"cell_A": [[7.99, 0.0, 0.0], [0.0, 7.99, 0.0], [0.0, 0.0, 31.711]], "symbols": ["Si", "Si", "Si", "Si", "Si", "Si", "Si", "Si", "Si", "Si", "Si", "Si", "Si", "Si", "Si", "Si", "Si", "Si", "Si", "Si", "Si", "Si", "Si", "Si", "Si", "Si", "Si", "Si", "Si", "Si", "Si", "Si", "Si", "Si", "Si", "Si", "Si", "Si", "Si", "Si", "Si", "Si", "Si", "Si", "Si", "Si", "Si", "Si", "Si", "Si", "Si", "Si", "Si", "Si", "Si", "Si", "Si", "Si", "Si", "Si", "Si", "Si", "Si", "Si", "Si", "Si", "Si", "Ge", "Si", "Ge", "Si", "Ge", "Si", "Si", "Si", "Si", "Si", "Si", "Ge", "Si", "Si", "Si", "Si", "Si", "Si", "Si", "Si", "Si", "Si", "Si", "Si", "Ge", "Si", "Si", "Si", "Si"], "positions_A": [[7.99, 7.99, 0.658], [1.998, 7.99, 1.974], [1.998, 1.998, 3.29], [7.99, 1.998, 4.607], [7.99, 7.99, 5.923], [1.998, 7.99, 7.239], [1.998, 1.998, 8.555], [7.99, 1.998, 9.871], [7.99, 7.99, 11.187], [1.998, 7.99, 12.504], [1.998, 1.998, 13.82], [7.99, 1.998, 15.136], [7.99, 3.995, 0.658], [1.998, 3.995, 1.974], [1.998, 5.993, 3.29], [7.99, 5.993, 4.607], [7.99, 3.995, 5.923], [1.998, 3.995, 7.239], [1.998, 5.993, 8.555], [7.99, 5.993, 9.871], [7.99, 3.995, 11.187], [1.998, 3.995, 12.504], [1.998, 5.993, 13.82], [7.99, 5.993, 15.136], [3.995, 7.99, 0.658], [5.993, 7.99, 1.974], [5.993, 1.998, 3.29], [3.995, 1.998, 4.607], [3.995, 7.99, 5.923], [5.993, 7.99, 7.239], [5.993, 1.998, 8.555], [3.995, 1.998, 9.871], [3.995, 7.99, 11.187], [5.993, 7.99, 12.504], [5.993, 1.998, 13.82], [3.995, 1.998, 15.136], [3.995, 3.995, 0.658], [5.993, 3.995, 1.974], [5.993, 5.993, 3.29], [3.995, 5.993, 4.607], [3.995, 3.995, 5.923], [5.993, 3.995, 7.239], [5.993, 5.993, 8.555], [3.995, 5.993, 9.871], [3.995, 3.995, 11.187], [5.993, 3.995, 12.504], [5.993, 5.993, 13.82], [3.995, 5.993, 15.136], [0.004, 7.99, 16.456], [1.99, 7.987, 17.788], [1.973, 2.001, 19.084], [0.008, 2.0, 20.424], [0.029, 7.99, 21.731], [1.99, 7.983, 23.089], [1.973, 1.998, 24.394], [0.004, 2.002, 25.745], [0.008, 3.996, 16.462], [1.99, 3.999, 17.789], [1.994, 5.989, 19.111], [0.004, 5.989, 20.432], [0.004, 3.995, 21.752], [1.99, 4.002, 23.09], [1.993, 5.992, 24.422], [0.029, 5.989, 25.768], [3.991, 7.97, 16.482], [6.0, 7.983, 17.783], [6.017, 1.997, 19.089], [3.988, 2.001, 20.426], [3.967, 7.969, 21.758], [6.001, 0.019, 23.068], [6.018, 2.023, 24.414], [3.991, 2.002, 25.746], [3.987, 4.017, 16.489], [6.0, 4.003, 17.784], [5.997, 5.993, 19.116], [3.991, 5.989, 20.434], [3.992, 4.016, 21.779], [6.0, 3.978, 23.07], [5.996, 5.966, 24.445], [3.966, 5.989, 25.77], [0.004, 7.99, 27.067], [1.99, 7.987, 28.4], [1.973, 2.001, 29.695], [0.008, 2.0, 31.035], [0.008, 3.996, 27.073], [1.99, 3.999, 28.401], [1.994, 5.989, 29.723], [0.004, 5.989, 31.043], [3.991, 7.97, 27.094], [6.0, 7.983, 28.394], [6.017, 1.997, 29.7], [3.988, 2.001, 31.038], [3.987, 4.017, 27.1], [6.0, 4.003, 28.395], [5.997, 5.993, 29.728], [3.991, 5.989, 31.045]]}, "superlattice_after_relaxing": {"cell_A": [[7.99, 0.0, 0.0], [0.0, 7.99, 0.0], [0.0, 0.0, 31.711]], "symbols": ["Si", "Si", "Si", "Si", "Si", "Si", "Si", "Si", "Si", "Si", "Si", "Si", "Si", "Si", "Si", "Si", "Si", "Si", "Si", "Si", "Si", "Si", "Si", "Si", "Si", "Si", "Si", "Si", "Si", "Si", "Si", "Si", "Si", "Si", "Si", "Si", "Si", "Si", "Si", "Si", "Si", "Si", "Si", "Si", "Si", "Si", "Si", "Si", "Si", "Si", "Si", "Si", "Si", "Si", "Si", "Si", "Si", "Si", "Si", "Si", "Si", "Si", "Si", "Si", "Si", "Si", "Si", "Ge", "Si", "Ge", "Si", "Ge", "Si", "Si", "Si", "Si", "Si", "Si", "Ge", "Si", "Si", "Si", "Si", "Si", "Si", "Si", "Si", "Si", "Si", "Si", "Si", "Ge", "Si", "Si", "Si", "Si"], "positions_A": [[7.989, 7.991, 0.653], [1.993, 7.987, 1.976], [1.997, 1.998, 3.289], [7.99, 1.998, 4.607], [7.99, 7.992, 5.926], [1.998, 7.991, 7.242], [1.998, 1.997, 8.559], [7.99, 1.998, 9.876], [7.991, 7.99, 11.193], [1.998, 7.991, 12.51], [1.999, 1.997, 13.83], [7.99, 1.996, 15.145], [7.989, 3.995, 0.651], [1.993, 3.999, 1.975], [1.994, 5.993, 3.295], [7.99, 5.993, 4.614], [7.99, 3.994, 5.926], [1.998, 3.995, 7.242], [1.998, 5.993, 8.558], [7.99, 5.993, 9.876], [7.991, 3.995, 11.193], [1.998, 3.994, 12.51], [2.0, 5.993, 13.825], [7.989, 5.994, 15.134], [3.996, 7.967, 0.672], [5.997, 7.987, 1.977], [5.993, 1.998, 3.289], [3.995, 1.998, 4.606], [3.995, 7.991, 5.924], [5.992, 7.991, 7.242], [5.993, 1.998, 8.559], [3.995, 1.998, 9.875], [3.995, 7.991, 11.192], [5.992, 7.991, 12.509], [5.992, 1.997, 13.829], [3.996, 1.996, 15.146], [3.996, 4.019, 0.67], [5.997, 3.999, 1.976], [5.996, 5.993, 3.296], [3.995, 5.993, 4.608], [3.995, 3.995, 5.924], [5.992, 3.995, 7.242], [5.993, 5.993, 8.558], [3.995, 5.993, 9.875], [3.995, 3.994, 11.192], [5.992, 3.994, 12.51], [5.99, 5.993, 13.824], [3.996, 5.994, 15.146], [-0.001, 7.984, 16.456], [1.994, 7.984, 17.774], [1.973, 2.003, 19.067], [0.01, 2.001, 20.415], [0.031, 7.989, 21.724], [1.99, 7.984, 23.085], [1.973, 1.998, 24.391], [0.005, 2.003, 25.743], [-0.003, 4.001, 16.453], [1.994, 4.001, 17.764], [1.997, 5.987, 19.099], [0.005, 5.989, 20.42], [0.005, 3.996, 21.745], [1.99, 4.002, 23.086], [1.993, 5.992, 24.42], [0.03, 5.989, 25.768], [3.996, 7.988, 16.464], [5.996, 7.986, 17.781], [6.018, 1.997, 19.086], [3.985, 2.001, 20.418], [3.966, 7.969, 21.752], [6.001, 0.019, 23.063], [6.018, 2.024, 24.412], [3.99, 2.003, 25.746], [3.998, 3.998, 16.461], [5.996, 3.999, 17.78], [5.994, 5.993, 19.109], [3.991, 5.988, 20.429], [3.991, 4.015, 21.774], [6.0, 3.977, 23.065], [5.997, 5.966, 24.442], [3.965, 5.989, 25.771], [0.004, 7.991, 27.066], [1.99, 7.988, 28.401], [1.971, 1.996, 29.709], [-0.003, 1.997, 31.041], [0.01, 3.996, 27.075], [1.99, 3.998, 28.412], [1.991, 5.995, 29.73], [-0.001, 5.993, 31.049], [3.99, 7.97, 27.094], [6.0, 7.983, 28.391], [6.018, 1.997, 29.694], [3.997, 1.997, 31.043], [3.985, 4.017, 27.103], [6.0, 4.003, 28.393], [5.999, 5.993, 29.724], [3.996, 5.993, 31.04]]}, "run_times": ["r²SCAN+rVV10 relaxation of a strained layer in VASP, 2 runs (4 to 32 atoms): 81 to 725 s each on 16 vCPUs (AMD EPYC).", "r²SCAN and HSE06 levels of a strained layer in VASP, 2 runs (4 to 32 atoms): 28 to 497 s each on 16 vCPUs (Intel Xeon).", "r²SCAN levels of a strained layer, without and with spin–orbit coupling, in VASP, 2 runs (4 to 32 atoms): 25 to 276 s each on 16 vCPUs (AMD EPYC, Intel Xeon).", "r²SCAN relaxation of the superlattice in VASP (96 atoms): 279 s on 60 vCPUs (Intel Xeon)."]}